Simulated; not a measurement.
{"formula": "La2SiP4", "space_group": "P2_1/m", "property": "Bader charges", "method": {"name": "r²SCAN, with Bader's analysis of the density", "program": "our DFT code", "known_error": "In our tests on over 100 crystals, our DFT code's and VASP's mean charges of an element differed by 0.01 e in the median, and by about 0.3 e at most, in perchlorates, where our DFT code's match a calculation with all the electrons."}, "notes": ["Sites are numbered by element in the order of the structure's list, and are given only where an element's atoms differ by 0.05 e or more.", "A Bader charge is not an oxidation state: in a salt it's usually smaller, and in an alloy it also counts how the atoms share the space.", "Our own script averages the atoms' charges, and gives any maximum of the density on a bond between two like atoms of a non-metal or metalloid to those atoms.", "Electrons between the atoms, as in an electride, count as an atom's unless the density has a maximum there."], "structure": {"cell": {"a": 7.072, "b": 5.505, "c": 8.675, "beta": 107.46}, "sites": [["La", "2e", 0.2248, 0.25, 0.4378], ["La", "2e", 0.2633, 0.25, 0.937], ["Si", "2e", 0.7623, 0.25, 0.8079], ["P", "2e", 0.9197, 0.25, 0.0705], ["P", "2e", 0.9345, 0.25, 0.6316], ["P", "4f", 0.5027, 0.5211, 0.7384]], "relaxed_in": "r²SCAN", "starting_structure": "a calculated one from the Alexandria database"}, "values": {"mean_charges_e": {"La": 1.73, "Si": 1.85, "P": -1.33}, "charges_of_unlike_sites_e": {"La1": 1.76, "La2": 1.7, "P1": -1.43, "P2": -1.59, "P3": -1.15}, "mean_basin_volumes_Å3": {"La": 21.3, "Si": 9.0, "P": 27.4}}, "ground_state": {"method": "r²SCAN", "program": "our DFT code", "energy_above_hull_meV_per_atom": 96, "magnetic_order": "none"}, "run_times": {"this_property": ["Our DFT code, r²SCAN single point with Bader charges (14 atoms, 294 k-points): 29 s on 16 vCPUs (Intel Xeon)."]}}